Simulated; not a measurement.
{"formula": "SrTiO3", "space_group": "Pm-3m", "property": "a dopant's or impurity's charge states, levels and formation energy", "of": {"defect": "interstitial Li"}, "series": ["Guests between the atoms in SrTiO3 (Pm-3m)", "Li between the atoms in different crystals"], "results": {"r²SCAN": {"method": {"name": "r²SCAN supercell at one k-point, searched from several starting structures in PBEsol, corrected for its size, and set against HSE06's band edges, with the energies of the states that are stable or nearly so from a larger supercell of 130 atoms", "program": "VASP 6.6.1 for the supercells and the alignment of the band edges, and our DFT code for the host's permittivities, gap in HSE06 and competing phases, with our own scripts for the search, the relaxations and the size correction", "known_error": "As it's run here, against 10 measured levels of interstitials (all in Si or Ge), this method was 0.08 eV off on average, or 7% of the gap (18% at worst), where guessing mid-gap is 27% off. Any that it didn't find in the gap (2) count as at its edge. That passed our mark. The tests of the method as it's run here weren't blind: the calculation, and our rules for which values count, were refined after results on those cases had been seen, though nothing was fitted to them. Formation energies were checked only for 8 interstitial 3d metals in Si, and were 0.43 eV (16%) from measured ones on average, and mostly too low.", "formation_energies": "They are VASP's, all lowered by 0.04 eV, which is our DFT code's difference from it on single points at a charge of +1, each with its own elements. That is because VASP's PAW files here are lighter."}, "values": {"host_band_gap_in_HSE06_eV": 3.33, "stable_charges": [1, 0], "transition_levels": [{"charges": "+1/0", "rests_on": "a hydrogen-like model with r²SCAN's band mass", "above_valence_band_eV": 3.33, "below_conduction_band_eV": 0.0, "kind": "shallow donor"}], "formation_energy_with_fermi_level_at_valence_band_top_eV": {"+1": -1.93, "0": 1.4}, "formation_energy_with_fermi_level_in_mid_gap_eV": -0.26, "growth_for_these_energies": {"favours_the_defect": "most", "chemical_potentials_from_elements_at_0_K_eV": {"Li": -0.44}, "in_equilibrium_with": ["solid LiTiO₂ from the Materials Project", "solid Sr₄Ti₃O₁₀ from the Materials Project"]}}, "bader_charges": {"method": "Bader's partition of r²SCAN's density in our DFT code, on VASP's structures and spins, in units of e. They are usually much smaller than formal charges.", "by_the_cell's_charge": {"+1": {"guest": 0.87, "nearest_neighbours": [{"element": "O", "count": 4, "mean_charge": -1.36, "in_the_perfect_crystal": -1.32}]}}}, "second_code": {"method": "Our DFT code repeated the stable states in r²SCAN as single points on VASP's structures and spins, with its own PAW files and its own energies of the elements. It then searched each for a lower electronic state, with the spin free and the atoms held. The structures, the band edges, any change in a larger supercell and any hydrogen-like estimate are taken from the first calculation, so those aren't checked.", "formation_energy_from_the_elements_in_mid_gap": {"VASP_eV": -0.66, "dft_eV": -0.7, "difference_as_percent": -6.4}, "search_by_charge": {"+1": "It found no state more than 0.05 eV lower."}}}, "HSE06": {"method": {"name": "HSE06 supercell at one k-point, with the atoms relaxed from where r²SCAN left them after a search in PBEsol, and corrected for its size, with r²SCAN's changes of energy in a larger supercell of 130 atoms", "program": "Our DFT code, after the semilocal runs in VASP 6.6.1, with our own scripts for the search, the relaxations and the size correction", "known_error": "As it's run here, against 9 measured levels of interstitials (all in Si or Ge), this method was 0.13 eV off on average, or 12% of the gap (28% at worst), where guessing mid-gap is 26% off. Any that it didn't find in the gap (2) count as at its edge. That missed our pass mark, since it lacked over a fifth of the levels. It gave no value for 1 more. The tests of the method as it's run here weren't blind: the calculation, and our rules for which values count, were refined after results on those cases had been seen, though nothing was fitted to them."}, "values": {"host_band_gap_eV": 3.33, "stable_charges": [1, 0], "transition_levels": [{"charges": "+1/0", "rests_on": "a hydrogen-like model with r²SCAN's band mass", "above_valence_band_eV": 3.33, "below_conduction_band_eV": 0.0, "kind": "shallow donor"}]}}, "DD-RSH-CAM": {"method": {"name": "DD-RSH-CAM supercell at one k-point, with the atoms relaxed from where r²SCAN left them after a search in PBEsol, and corrected for its size, with r²SCAN's changes of energy in a larger supercell of 130 atoms", "program": "Our DFT code, after the semilocal runs in VASP 6.6.1, with our own scripts for the search, the relaxations and the size correction", "known_error": "As it's run here, against 9 measured levels of interstitials (all in Si or Ge), this method was 0.23 eV off on average, or 20% of the gap (54% at worst), and mostly too high, where guessing mid-gap is 26% off. Any that it didn't find in the gap (2) count as at its edge. That missed our pass mark, since it lacked over a fifth of the levels. It gave no value for 1 more. The tests of the method as it's run here weren't blind: the calculation, and our rules for which values count, were refined after results on those cases had been seen, though nothing was fitted to them."}, "values": {"host_band_gap_eV": 4.27, "stable_charges": [1, 0], "transition_levels": [{"charges": "+1/0", "rests_on": "a hydrogen-like model with r²SCAN's band mass", "above_valence_band_eV": 4.27, "below_conduction_band_eV": 0.0, "kind": "shallow donor"}]}}}, "agreement": "The functionals r²SCAN, HSE06 and DD-RSH-CAM agree that this defect can turn positive (a donor level), and that it is stable at a charge of +1 and 0. A level counts here however deep it is, and needn't dope the crystal. The one level that can be compared is (+1/0): r²SCAN, HSE06 and DD-RSH-CAM make it shallow by the same hydrogen-like model, and differ by under 1% of the gap. These results aren't independent: the hybrids start from r²SCAN's structures and spins, or from each other's, and try no other charge, and r²SCAN takes HSE06's band edges.", "formation_energy_from_the_elements_in_mid_gap": {"about": "The guest comes from its element at 0 K, and any atom that it replaces returns to its own, so no compound limits their chemical potentials. The Fermi level is in the middle of HSE06's gap, and each method has its own lowest charge there. The elements have r²SCAN's structures and magnetic orders in each method, but for weak moments and moves worth under 0.05 eV, and any change that r²SCAN found in a larger supercell is added in each. Unless it's noted otherwise, the r²SCAN and rev-vdW-DF2 values are VASP's, shifted by our DFT code's difference from it on single points in r²SCAN. The HSE06 value comes from the same code and supercells as its levels, with no dispersion forces. The rev-vdW-DF2 value comes from single points in VASP on r²SCAN's structures and spins, at each charge within 0.5 eV of the lowest in r²SCAN. HSE06's and rev-vdW-DF2's formation energies haven't been checked against measurements.", "r²SCAN": {"program": "VASP, shifted towards our DFT code", "charge": 1, "energy_eV": -0.7}, "HSE06": {"program": "our DFT code", "charge": 1, "energy_eV": -0.76, "by_charge_with_fermi_level_at_valence_band_top_eV": {"+1": -2.42}}, "rev-vdW-DF2": {"program": "VASP, shifted towards our DFT code", "charge": 1, "energy_eV": -0.58}, "agreement": {"on_the_sign": "they agree", "spread_eV": 0.18, "spread_as_percent_of_the_mean_size": 26}}, "explaining_quantities": {"about": "These are for the first supercell, and the charges that came out stable, except those whose energy is only an estimate. Each functional relaxes from the last one's structure, and stops once it's predicted to gain under 8 meV more (16 in r²SCAN, after its first step), so distances may be a few hundredths of an Å off its own minimum, or still the last one's. One k-point can split bonds that should be equal, by as much as 6% for a soft centre in a narrow gap, and so a splitting of that size doesn't show a real distortion. A guest's move off its site may be false too. Orbitals are Kohn–Sham ones at the supercell's one k-point, which misses the band edges, and count from that functional's own valence-band top with no correction for the cell's charge, so they aren't transition levels. The nearest atoms needn't all be bonded.", "host_band_edges_on_r²SCAN's_structure_with_the_mean_potentials_aligned": {"r²SCAN": {"valence_band_top_eV": 0.0, "conduction_band_bottom_eV": 2.24}, "HSE06": {"valence_band_top_eV": -0.7, "conduction_band_bottom_eV": 2.63}}, "r²SCAN": {"moments_and_shares": "within VASP's atomic spheres", "by_charge": {"+1": {"nearest_atoms_Å": {"O": [1.88, 1.88, 1.91, 1.92], "Sr": [2.33, 2.34]}, "largest_move_of_a_host_atom_Å": 0.38, "the_cell's_moment_μB": 0, "highest_filled_orbital": {"eV": -0.21, "percent_on_the_guest": 0}, "lowest_empty_orbital": {"eV": 2.61, "percent_on_the_guest": 0}}}}, "HSE06": {"moments_and_shares": "Hirshfeld's and Voronoi's, in our DFT code", "by_charge": {"+1": {"nearest_atoms_Å": {"O": [1.88, 1.88, 1.9, 1.91]}, "largest_move_of_a_host_atom_Å": 0.41, "the_cell's_moment_μB": 0, "highest_filled_orbital": {"eV": -0.21, "percent_on_the_guest": 0}, "lowest_empty_orbital": {"eV": 3.75, "percent_on_the_guest": 0}}}}, "DD-RSH-CAM": {"moments_and_shares": "Hirshfeld's and Voronoi's, in our DFT code", "by_charge": {"+1": {"nearest_atoms_Å": {"O": [1.87, 1.87, 1.89, 1.9]}, "largest_move_of_a_host_atom_Å": 0.41, "the_cell's_moment_μB": 0, "highest_filled_orbital": {"eV": -0.21, "percent_on_the_guest": 0}, "lowest_empty_orbital": {"eV": 4.69, "percent_on_the_guest": 0}}}}}, "structure": {"host": {"relaxed_in": "r²SCAN", "relaxed_by": "our DFT code", "cell": {"a": 3.907}, "sites": [["Sr", "1a", 0, 0, 0], ["Ti", "1b", 0.5, 0.5, 0.5], ["O", "3c", 0, 0.5, 0.5]], "starting_structure": "a measured one from the Crystallography Open Database"}, "defect_in_r²SCAN": {"supercell_vectors_Å": [[3.907, 7.813, 3.907], [3.907, 3.907, -7.813], [-3.907, 7.813, -3.907]], "the_16_nearest_atoms_from_the_guest_by_charge_Å": {"+1": [["O", -0.01, -0.01, 1.88], ["O", 0.01, 0.0, -1.88], ["O", -0.03, 1.91, 0.0], ["O", 0.03, -1.92, 0.0], ["Sr", 2.33, 0.01, 0.01], ["Sr", -2.33, -0.04, -0.02], ["Ti", 0.0, 1.94, 1.96], ["Ti", -0.01, 1.95, -1.96], ["Ti", -0.01, -1.96, -1.96], ["Ti", 0.0, -1.97, 1.95], ["O", 1.97, 1.92, 1.9], ["O", -1.97, -1.93, -1.9], ["O", 1.97, 1.96, -1.9], ["O", -1.97, -1.98, 1.9], ["O", -1.95, 1.95, 1.96], ["O", 1.96, -1.96, -1.96]]}}}, "notes": {"on all the methods": ["The perfect crystal gains by a distortion that a defect or a carrier set off in another calculation, so it is probably unstable at 0 K. These numbers count from the undistorted form, and a state whose cell has taken up that distortion comes out too low.", "Charges from +1 to −1 were calculated, in a supercell of 60 atoms whose images lie 9.6 Å apart. There, at one mean-value k-point, away from Γ, VASP relaxed 23 defect structures with PBEsol, and then, with r²SCAN, the best at each charge that the defect held. A relaxation stops, often at its first step in the second functional, once it is predicted to gain under 4 meV more in the first or 8 meV in the second (16 after its first step), and that gain is counted. One that runs out of steps may have up to 50 meV left. The size correction (after Kumagai and Oba) uses a static permittivity taken as over 200. In our DFT code's perturbation theory with r²SCAN a polar vibration is imaginary, at 91i cm⁻¹, so the crystal has no static permittivity of its own, and that vibration is taken as real and very soft. Of the structures in PBEsol, 16 began from random places, at a charge of +1. An earlier best structure at each such charge was also relaxed further in PBEsol, towards a tolerance of 0.2 meV. Where PBEsol left other forms near the best there, the lowest few were relaxed in r²SCAN too. That stage found no clearly lower state that is counted. Since the first supercell's size can decide between close structures, one more of them, at a charge of +1, was relaxed in r²SCAN in a larger one too. No clearly lower state came of that.", "Only its likeliest places and some random ones were calculated, so a lower one may have been missed.", "A guest that takes a host atom's site, and leaves that atom between the others, can count as this defect too, but the search often misses such forms. The values aren't compared with those of the two as separate defects, which may cost less.", "Only the nearest neighbours are listed, so longer bonds may be left out.", "Every value leaves out spin–orbit coupling, which in r²SCAN narrows the host's gap by 0.02 eV (1%).", "The host was relaxed with its symmetry kept. On a coarser k-mesh that both codes took, VASP's gap with the supercell's PAW files differs from our DFT code's in HSE06 by −0.077 eV (−2.3%), and in DD-RSH-CAM by −0.089 eV (−2.1%). The conduction-band bottom is set by our DFT code's gap, so depths below it from VASP's cells would change by as much against VASP's own.", "DD-RSH-CAM's share of exact exchange comes from the electronic permittivity in r²SCAN, and wasn't made self-consistent. Fitted to the screening in the random-phase approximation on r²SCAN's bands, its inverse range is 1.43 Å⁻¹.", "The search can still miss a lower structure. In 91 settled defects of a random sample, twelve further random starting structures at each charge that they held lowered the least energy at some Fermi level by over 0.1 eV in 11, in r²SCAN's first supercell. The median of those falls was 0.4 eV (17% of the gap), and the largest 1.9 eV. Counting unstable charges too, 27 of 424 states fell by over 0.1 eV. This record's search had one more round than was tested there, and how often that still misses a structure wasn't measured.", "To scale any error here, 0.1 eV is 3% of this crystal's gap in HSE06. The tests and other runs of ours that the methods' notes cite mostly used earlier builds of the programs."], "on r²SCAN": ["Aligned by the mean electrostatic potential, HSE06's valence-band top lies 0.70 eV below r²SCAN's, and its conduction-band bottom 0.39 eV above r²SCAN's, whose gap is 2.24 eV with the supercell's settings. Unless it is said below, a deep level stays put while those edges move, so its depth changes by that edge's shift.", "With r²SCAN, VASP also relaxed the states that are stable or nearly so in a larger supercell, of 130 atoms whose images lie 12.4 Å apart, and corrected them likewise. That changed their energies by 0.00 eV at +1. The results include those changes, while the structures are the first cell's. Any other charge takes the change of the nearest one that was repeated. Counting from the valence-band top, the first cell alone gave (+1/0) shallow, under 0.01 eV from the conduction-band bottom by a hydrogen-like model.", "The level (+1/0) is shallow: no deeper state of its electron was found by a search that began in PBEsol, and a hydrogen-like model with a calculated band mass of 0.89 free-electron masses binds it by under 0.01 eV.", "At a charge of +1, it has 4 O at 1.88 to 1.92 Å.", "From its element at 0 K, whatever else that would form, it costs 0.44 eV less.", "O₂ is taken as no richer than at 1000 K and 1 bar, and all else is at 0 K. With the Fermi level less than 1.93 eV above the valence-band top its energy is below zero, so it would form until it had pushed the Fermi level back.", "In such a compound of Ti, HSE06's gap may be too wide as well as too narrow, and the levels' depths err with it. The edges' error also passes into the formation energies of charged states, and of those with a shallow or localised carrier.", "The chemical potentials rest on energies at 0 K in r²SCAN, by our DFT code, of the elements, the host and any competing phases, each relaxed within its symmetry and searched for lower magnetic states in small cells. Those phases were picked from lists of known and predicted crystals by earlier calculations and learned potentials' estimates, so one may have been missed. Unmeasured cells that seem to be only the host with a little of the guest weren't counted."], "on HSE06": ["Our DFT code then relaxed the perfect cell and two of the defect's structures in HSE06, on the same lattice. The perfect cell's atoms hardly moved. The valence-band top is the perfect cell's highest level, moved by HSE06's step from its k-point to the true top, and the gap of 3.3 eV is HSE06's by our DFT code.", "At each structure's end our DFT code searched for a lower electronic state, with the net spin free. The atoms were held in that search, so it can miss a state that is lower only once they have moved. For the states that count it found none more than 0.03 eV lower.", "With r²SCAN, VASP also relaxed the states that are stable or nearly so in a larger supercell, of 130 atoms whose images lie 12.4 Å apart, and corrected them likewise. That changed their energies by 0.00 eV at +1. HSE06 wasn't run in that cell, and its energies at those charges are given the same changes. Any other charge takes the change of the nearest one that was repeated.", "As the Fermi level rises through the gap, the defect's charge goes from +1 to 0. (+1/0) is shallow: no deeper state of its electron was found, and a hydrogen-like model with a calculated band mass of 0.89 free-electron masses binds it by under 0.01 eV. No negative state was found to be stable in the gap.", "Counting from the valence-band top, the study from r²SCAN's energies, in the same gap, has (+1/0) shallow, under 0.01 eV from the conduction-band bottom by a hydrogen-like model.", "At a charge of +1, it has 4 O at 1.88 to 1.91 Å.", "In HSE06 some of the charge is in a band at a charge of 0, so that state is left out.", "The defect's own relaxation in HSE06 gained 0.01 eV at +1.", "These further numbers aren't settled. A state at a charge of 0 isn't counted, since some of the charge is in a band. If it is counted, then by HSE06's own states, at +1 and 0, (+1/0) lies 0.24 eV inside the conduction band. The energy of so spread an electron depends on the cell. At its one k-point, the perfect crystal's lowest empty level lies 0.43 eV above the conduction-band bottom, and the electron gains up to 0.18 eV by exchange with itself.", "A shallow level's depth isn't the hybrid's own, since the model takes the mass and permittivity that the study in r²SCAN used. In such a compound of Ti, HSE06's gap may be too wide as well as too narrow, and the levels' depths err with it."], "on DD-RSH-CAM": ["Our DFT code then relaxed the perfect cell and two of the defect's structures in DD-RSH-CAM, on the same lattice. The perfect cell's atoms hardly moved. The valence-band top is the perfect cell's highest level, moved by DD-RSH-CAM's step from its k-point to the true top, and the gap of 4.3 eV is DD-RSH-CAM's by our DFT code. DD-RSH-CAM's share of exact exchange falls from 100% at short range to 18% at long range, which is the inverse of the crystal's electronic permittivity, and is half way between at 0.3 Å. Where a band edge is made of d levels whose shell isn't full, DD-RSH-CAM's gap can be far too wide: by 1 to 3 eV in the monoxides from MnO to NiO (Liu et al., 2020, J. Phys.: Condens. Matter 32, 015502). In our tests it is 0.7 eV too wide in TiO₂, whose shell is empty, and in LiCoO₂, whose cobalt has no moment, it is 6.5 eV where HSE06 gives 4.2.", "At each structure's end our DFT code searched for a lower electronic state, with the net spin free. The atoms were held in that search, so it can miss a state that is lower only once they have moved. For the states that count it found none more than 0.03 eV lower.", "With r²SCAN, VASP also relaxed the states that are stable or nearly so in a larger supercell, of 130 atoms whose images lie 12.4 Å apart, and corrected them likewise. That changed their energies by 0.00 eV at +1. DD-RSH-CAM wasn't run in that cell, and its energies at those charges are given the same changes. Any other charge takes the change of the nearest one that was repeated.", "As the Fermi level rises through the gap, the defect's charge goes from +1 to 0. (+1/0) is shallow: no deeper state of its electron was found, and a hydrogen-like model with a calculated band mass of 0.89 free-electron masses binds it by under 0.01 eV. No negative state was found to be stable in the gap.", "Counting from the valence-band top, the study from r²SCAN's energies, in HSE06's gap of 3.3 eV, has (+1/0) shallow, under 0.01 eV from the conduction-band bottom by a hydrogen-like model.", "At a charge of +1, it has 4 O at 1.87 to 1.90 Å.", "In DD-RSH-CAM some of the charge is in a band at a charge of 0, so that state is left out.", "The defect's own relaxation in DD-RSH-CAM gained 0.02 eV at +1.", "These further numbers aren't settled. A state at a charge of 0 isn't counted, since some of the charge is in a band. If it is counted, then by DD-RSH-CAM's own states, at +1 and 0, (+1/0) lies 0.01 eV inside the conduction band. The energy of so spread an electron depends on the cell. At its one k-point, the perfect crystal's lowest empty level lies 0.44 eV above the conduction-band bottom, and the electron gains up to 0.36 eV by exchange with itself.", "A shallow level's depth isn't the hybrid's own, since the model takes the mass and permittivity that the study in r²SCAN used."]}, "run_times": ["HSE06 single point, with a search for lower states, in our DFT code (60 atoms): 207 s on 8 vCPUs (AMD EPYC).", "HSE06 relaxation, with a search for lower states, in our DFT code, 3 runs (60 to 61 atoms): 83 to 1,140 s each on 8 vCPUs (AMD EPYC, Intel Xeon).", "HSE06 band edges of the host in our DFT code (5 atoms): 6 s on 16 vCPUs (AMD EPYC).", "DD-RSH-CAM single point, with a search for lower states, in our DFT code (60 atoms): 386 s on 8 vCPUs (AMD EPYC).", "DD-RSH-CAM relaxation, with a search for lower states, in our DFT code, 3 runs (60 to 61 atoms): 120 to 4,350 s each on 8 vCPUs (AMD EPYC, Intel Xeon).", "DD-RSH-CAM band edges of the host in our DFT code (5 atoms): 7 s on 16 vCPUs (AMD EPYC).", "HSE06 single point of a reference in our DFT code (1 atoms): 10 s on 8 vCPUs (AMD EPYC).", "r²SCAN single point, with a search for lower states, in our DFT code, 2 runs (60 to 61 atoms): 37 to 43 s each on 8 vCPUs (AMD EPYC).", "r²SCAN single point of a reference in our DFT code (1 atoms): 3 s on 8 vCPUs (AMD EPYC)."]}